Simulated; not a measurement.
{"formula": "Na2CuFeO4", "space_group": "P2/m", "property": "magnetic ground state among collinear orders", "method": {"name": "r²SCAN+U (U = 2.5 eV on Fe)", "program": "dft", "known_error": "On oxides and halides with a U in our tests, it told rightly whether a magnet has a net moment or is an antiferromagnet in 158 of 184, missed measured ordered moments by 0.3 μB on average, and gave an order to 10 of 11 that really have none. Its competing phases and elements may have used any of our builds. Put on one zero, their energies agreed within 0.13 meV per atom in nine of ten, but about one magnetic run in fifty ended in another state."}, "notes": ["The moments are spins alone, and a site's is that within a sphere whose radius is about 0.4 of its atom's shortest bond.", "A label such as O1 counts that element's sites, in the structure's order.", "r²SCAN binds monovalent Cu in oxides too weakly against divalent Cu and the metal, by about 0.1 eV for each Cu atom in our test against measurement. So it makes Cu₂O unstable against CuO and Cu, though the real one is stable."], "caution": "Some of these results are doubtful; see the notes after them.", "structure": {"cell": {"a": 5.185, "b": 3.004, "c": 5.589, "beta": 108.19}, "sites": [["Na", "1a", 0, 0, 0], ["Na", "1e", 0.5, 0.5, 0], ["Cu", "1f", 0, 0.5, 0.5], ["Fe", "1g", 0.5, 0, 0.5], ["O", "2m", 0.2312, 0, 0.7012], ["O", "2n", 0.2642, 0.5, 0.2955]], "relaxed_in": "r²SCAN+U (U = 2.5 eV on Fe)", "starting_structure": "a calculated one, made by putting other elements into a structure from the Materials Project or the Crystallography Open Database and relaxing it with the learned potential PET-OMat"}, "values": {"magnetic_order": "antiferromagnetic", "kind_of_order_is_decided_in_this_method": true, "net_moment_μB_per_formula_unit": 0.0, "site_moments_μB": {"Cu": [1.0, -1.0], "Fe": [4.01, -4.01], "O1": [0.43, -0.43], "O2": [0.37, -0.37]}, "list_of_orders": [{"order": "the ground state's order (spins opposed in none of the Cu–Fe pairs at 3.00 Å, all at 5.58 Å and all of the Cu–Cu pairs at 5.59 Å)", "energy_meV_per_magnetic_atom": -2.1}, {"order": "spins opposed in none of the Cu–Fe pairs at 3.00 Å, half at 5.58 Å and half of the Cu–Cu pairs at 5.59 Å", "energy_meV_per_magnetic_atom": -1.1}, {"order": "parallel spins", "energy_meV_per_magnetic_atom": 0}, {"order": "spins opposed in all of the Cu–Fe pairs at 3.00 Å, none at 5.58 Å and all of the Cu–Cu pairs at 5.59 Å", "energy_meV_per_magnetic_atom": 42}, {"order": "Cu opposed to Fe (spins opposed in all of the Cu–Fe pairs at 3.00 Å, all at 5.58 Å and none of the Cu–Cu pairs at 5.59 Å)", "energy_meV_per_magnetic_atom": 43}]}, "ground_state": {"method": "r²SCAN+U", "program": "dft", "energy_above_hull_meV_per_atom": 30}, "notes_on_the_results": {"notes": ["By their coarse meshes of k-points, the list's energies can be several meV off.", "Spins are parallel out to 5.20 Å, and opposed in all of the Cu–Fe pairs at 5.58 Å and in all of the Cu–Cu pairs at 5.59 Å. The spins form alternating (001) layers, 5.3 Å apart.", "This is the lowest state found from 14 collinear starts. The list's distances and energies, per Cu or Fe atom, are from rougher runs with fewer k-points, on the structure relaxed from parallel spins. With the full k-points, and relaxed only where that promised a gain, this state lies 2.1 meV per Cu or Fe atom below parallel spins. Relaxing this order promised next to no gain, so its structure is the one to which the parallel start relaxed. The list leaves out further states, from +8.3 up.", "The crystal has moments on Cu, which has no U, and in our tests on such compounds the gap in r²SCAN+U was typically a third of HSE06's."]}}